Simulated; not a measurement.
{"formula": "MgTa2Co2", "space_group": "P4/mbm", "property": "plasma frequency and Fermi velocity", "method": {"name": "r²SCAN", "program": "The DFT code and BoltzTraP2 26.3.1", "known_error": "In our tests on 28 metals, its plasma frequencies missed the measured ones by 13% in the median and were mostly too high, most of all in the magnets Fe and FeSn, at 1.7 and 2.6 times the measured."}, "notes": ["BoltzTraP2 interpolated the bands from 575 irreducible k-points. The sums over the Fermi surface are at 300 K, without spin–orbit coupling. The plasma frequency is Drude's, unscreened. All electrons are taken to have one mean free path λ, which isn't calculated. Correlations that make electrons heavier are left out.", "These are the figures of the magnetic order that is given, and can change much with that order.", "The remaining notes are on the crystal's structure and ground state.", "r²SCAN puts the magnetic metals Cr, Fe and Co too low in energy beside many of their compounds, so one that has been made can seem unstable, most of all where that element is among its competing phases.", "r²SCAN can give a metal moments that are too large, or that the real one lacks, and can choose the wrong order."], "structure": {"cell": {"a": 7.099, "c": 2.987}, "sites": [["Mg", "2a", 0, 0, 0], ["Ta", "4h", 0.1637, 0.6637, 0.5], ["Co", "4g", 0.37, 0.87, 0]], "relaxed_in": "r²SCAN", "starting_structure": "a calculated one from the Alexandria database"}, "values": {"plasma_frequency_eV": 2.37, "rms_fermi_velocity_1e5_m_per_s": 3.09, "resistivity_times_mean_free_path_1e-16_ohm_m2": 29.1, "lowest_plasma_frequency_eV": 2.14, "highest_plasma_frequency_eV": 2.77, "resistivity_times_mean_free_path_along_best_axis_1e-16_ohm_m2": 22.0, "resistivity_times_mean_free_path_along_worst_axis_1e-16_ohm_m2": 34.7}, "ground_state": {"method": "r²SCAN", "program": "dft", "energy_above_hull_meV_per_atom": 137, "magnetic_order": "antiferromagnetic"}, "notes_on_the_results": {"notes": ["The plasma frequency is 2.14 eV in the ab plane and 2.77 along c, with a root mean square of 2.37. On their own k-mesh, these sums have 0.34 states per eV and atom at the Fermi level.", "The resistivity times λ is 34.7 × 10⁻¹⁶ Ω m² in the ab plane and 22.0 along c, with a harmonic mean of 29.1."]}, "run_times": {"this_property": ["r²SCAN single point with band energies, 5 runs (10 atoms, 550 k-points, spin-polarised): from 16 s (bands at 99 k-points) to 33 s (bands at 575 k-points) on 16 vCPUs (AMD EPYC), summing to 2.1 min.", "BoltzTraP2, band interpolation and Boltzmann transport, 3 runs (10 atoms, 10 bands): from 3 s (99 irreducible k-points) to 6 s (575 irreducible k-points) on 4 vCPUs (AMD EPYC), summing to 13 s.", "Together these used 34 vCPU-minutes."]}}